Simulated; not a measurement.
{"property": "hyperfine couplings of a paramagnetic defect, as ESR and ENDOR would see them", "host": "monoclinic HfO₂", "formula": "HfO2", "defect": "C on a site of O next to Sc on a site of Hf", "symbol": "C_O–Sc_Hf", "charge": 1, "spin_S": "1", "lies_on": "site 2 of O's 2 kinds (3 Hf at a mean 2.08 Å in the crystal)", "method": "Every coupling is calculated by DFT, and not measured, in the plane-wave PAW program VASP 6.6.1 (a patched build), with the tensors as in Szász, Hornos, Marsman and Gali (Phys. Rev. B 88, 075202). Each is under its method's name: the screened hybrid HSE06; DD-PBE0, an unscreened hybrid with a share of 1/ε∞ = 0.22 of exact exchange (with ε∞ from r²SCAN in our DFT code); the meta-GGA r²SCAN; or the GGA PBEsol. With less exact exchange a trapped carrier tends to spread further. The cell has 144 sites, on r²SCAN's lattice from our DFT code, with the Γ point alone, a cutoff of 400 eV and the PAW files C, Hf_sv, O and Sc_sv. The starting structure and the spin came from an earlier search over sites, shapes and spins, in r²SCAN and HSE06 in our DFT code. HSE06 relaxed it at that spin, aiming at forces under 0.05 eV/Å. Each method was then made self-consistent at that one structure and spin, from HSE06's orbitals. The contact term includes VASP's perturbative term for the core's polarisation at C, O and Sc, which VASP finds with a GGA's potential in every method. It leaves out the frozen core's polarisation at Hf. No quadrupole coupling is given for Hf, as the field gradient there depends too much on the PAW file or on spin–orbit coupling. The calculation is scalar-relativistic, with no spin–orbit coupling, and so has no g shift and no orbital term. It has no vibrations either. Nuclear spins, moments and abundances are from EasySpin's table, after Stone (IAEA INDC(NDS)-0658 and 0650).", "lab_check": "For nuclei other than transition-metal guests' own, the method passed its check against 73 measured couplings of 45 centres: HSE06's median error in a coupling's size was 7%, with 65 within 30%. DD-PBE0's was 7%, r²SCAN's 10% and PBEsol's 19%. HSE06's median error in 16 measured quadrupole couplings' sizes was 8%, and 58 of 71 centres had the point group of their source's model. Signs weren't checked, and many of the measured values were read from abstracts or from others' tables. Another 8 measured centres have no finished calculation.", "known_error": "In tests in HSE06 on a few centres, the largest coupling of the atom with the most spin changed by up to 7% in a cell twice as large (5 centres, in SiC, AlN, Si₃N₄ and HfO₂), by up to 3% with a higher cutoff and finer grids (9 centres), and by under 1% when relaxed further (10). In the first two of those tests, weaker couplings changed by up to 11% and 6%. All of those were at the Γ point. For five more centres in smaller cells of InGaZnO₄, In₂O₃ and ZnO, three of them at a mean-value point, the higher cutoff and finer grids changed none by over 4%. In narrower gaps the spin reaches further, and the errors are larger: for Se⁺ in Si, in PBEsol, 512 sites on a mesh changed the nearest Si's coupling by about 20%, and a weaker one by over a factor of two. Each PAW file was tested on a few small radicals or free ions, against all-electron X2C in PySCF in the same functional, with the coupling's operator by our own code. Each isotope below has VASP's error in a for the worst test with s-like spin, and for the worst with pure p or d spin, whose a comes from polarisation alone, where there was such a test. Those errors are percentages of the all-electron HSE06 value, and a positive one lies on the side away from zero. With p or d spin, much of r²SCAN's and PBEsol's difference from HSE06 in a is this error in the core's treatment, so b and the atoms' spins compare the functionals more fairly. The field gradients weren't tested in that way. Quadrupole couplings of B, Zn, Ga, Ge and In may be somewhat off. Searching 61 defects again, with three times the random moves, found a lower state at 7 of their 183 stable charges (4%).", "definitions": "Couplings are for H = S·A·I, with the state's whole spin S, and include the sign of the isotope's magnetic moment. The isotropic part a is the contact term. The axial part b is half of the dipolar principal value of largest size, so an axial tensor has a + 2b along its axis and a − b across it. At g = 2, 28.0 MHz splits a line by 1 mT. Vzz is the electric field gradient's principal value of largest size, and η is |Vxx − Vyy|/|Vzz|. In the methods other than HSE06, b and Vzz are from the principal values whose axes lie nearest to HSE06's. An atom's spin is the net spin, in electrons, of all the space that is nearer to it than to any other atom, so a vacancy's is shared among its neighbours. The parts by angular momentum are those within its PAW sphere, which misses much of a diffuse orbital and can take in some of a neighbour's. Places are in Å from the defect's middle. They and the axes are in the Cartesian frame of the primitive cell below. A small v is a vacancy.", "notes": ["Another state, with S = 0, was relaxed too, and in HSE06 lies 0.03 eV above this one, which is too close to tell which is the ground state."], "structure_in_HSE06": {"in_words": "One C lies 0.89 Å from a 3-fold site of O, with 1 O at 1.32 Å, 1 Sc at 2.31 Å and 2 Hf at 2.45 to 2.46 Å. One Sc lies 0.30 Å from a 7-fold site of Hf, with 6 O at 2.06 to 2.19 Å and 1 C at 2.31 Å. Those two atoms are 2.31 Å apart.", "atoms_as_element_x_y_z_spin": ["C -1.14 -0.16 0.14 1.22", "Sc 1.14 0.16 -0.14 0.10", "O -0.74 1.01 0.59 0.27", "O 2.52 1.36 -1.08 0.01", "O 1.99 -1.36 -1.28 0.00", "O 1.57 -1.28 1.37 0.01", "O 0.14 0.86 -1.93 0.03", "O 1.88 1.30 1.55 0.01", "Hf -2.10 -2.39 0.45 0.04", "Hf -1.60 -0.14 -2.27 0.09", "O -2.77 1.39 -1.08 0.03", "O -3.07 -1.35 -1.24 0.03", "O -1.34 -1.78 2.33 0.05", "O -3.18 1.26 1.59 0.01"]}, "spin_on_all_atoms_by_element": {"HSE06": {"C": 1.22, "Hf": 0.17, "O": 0.52, "Sc": 0.1}, "DD-PBE0": {"C": 1.21, "Hf": 0.17, "O": 0.52, "Sc": 0.1}, "r²SCAN": {"C": 1.2, "Hf": 0.17, "O": 0.52, "Sc": 0.1}, "PBEsol": {"C": 1.11, "Hf": 0.2, "O": 0.58, "Sc": 0.11}}, "isotopes": {"¹³C": {"I": "1/2", "γ/2π_MHz/T": 10.708, "natural_abundance_percent": 1.07, "tests_on_radicals": {"with s-like spin": {"all_electron_a_in_HSE06_MHz": 288, "VASP's_error_percent": {"HSE06": 1, "r²SCAN": 9, "PBEsol": 5}}, "with pure p spin": {"all_electron_a_in_HSE06_MHz": 83.2, "VASP's_error_percent": {"HSE06": 5, "r²SCAN": 40, "PBEsol": 19}}, "VASP's_error_in_b_in_HSE06_percent": 3}}, "⁴⁵Sc": {"I": "7/2", "γ/2π_MHz/T": 10.359, "Q_barn": -0.22, "natural_abundance_percent": 100.0, "tests_on_radicals": {"with pure d spin": {"all_electron_a_in_HSE06_MHz": -230, "VASP's_error_percent": {"HSE06": 3, "r²SCAN": -24, "PBEsol": 4}}, "with s-like spin": {"all_electron_a_in_HSE06_MHz": 1569, "VASP's_error_percent": {"HSE06": -4, "r²SCAN": 1, "PBEsol": -4}}, "VASP's_error_in_b_in_HSE06_percent": 13}}, "¹⁷⁷Hf": {"I": "7/2", "γ/2π_MHz/T": 1.728, "Q_barn": 3.37, "natural_abundance_percent": 18.6, "tests_on_radicals": {"with pure d spin": "none", "with s-like spin": {"all_electron_a_in_HSE06_MHz": 511, "VASP's_error_percent": {"HSE06": 10, "r²SCAN": 10, "PBEsol": 12}}, "VASP's_error_in_b_in_HSE06_percent": -7}}, "¹⁷O": {"I": "5/2", "γ/2π_MHz/T": -5.774, "Q_barn": -0.0256, "natural_abundance_percent": 0.038, "tests_on_radicals": {"with s-like spin": {"all_electron_a_in_HSE06_MHz": -275, "VASP's_error_percent": {"HSE06": 3, "r²SCAN": 15, "PBEsol": 6}}, "with pure p spin": {"all_electron_a_in_HSE06_MHz": -58.8, "VASP's_error_percent": {"HSE06": 5, "r²SCAN": 69, "PBEsol": 19}}, "VASP's_error_in_b_in_HSE06_percent": 2}}}, "about_the_shells": "No symmetry was imposed on the runs. The approximate point group has those of the crystal's operations that keep the nearby atoms within 0.07 Å (0.2 Å in a flexible network, if its bonds match), and the main spins and their couplings within 15%, in HSE06 or on a mesh if one was run. Spins and tensors are averaged over it, since the supercell and its k-point often have less symmetry than the defect. Where they split like nuclei by more than that, the group found is too low. A shell is the nuclei of one element that lie about as far from the defect's middle and whose principal values match within about 5% of the largest, by symmetry or by chance. Its values are their mean, and its place, neighbours and axis are those of one of them. Only the defect's own atoms, those with the most spin and the most strongly coupled are given, and none that lies nearly as close to the defect's image in the next cell. The values are for one frozen structure, whose spin can be gathered on fewer atoms than ESR finds. A real centre that hops or tunnels between like distortions shows their average, and one on another of the host's sites may differ.", "approximate_point_group": "C1", "shells": [{"nucleus": "¹³C", "count": 1, "role": "the defect's own and the one with the most spin in HSE06", "place_Å": "-1.14 -0.16 0.14", "neighbours": "1 O at 1.32 Å, 1 Sc at 2.31 Å and 2 Hf at 2.45 to 2.46 Å", "spin_on_each_atom": {"HSE06": 1.215, "DD-PBE0": 1.207, "r²SCAN": 1.204, "PBEsol": 1.108}, "spin_in_its_sphere_in_HSE06": {"s": 0.035, "p": 0.612}, "isotropic_a_MHz": {"HSE06": 49.4, "DD-PBE0": 47.8, "r²SCAN": 102, "PBEsol": 41.4}, "core's_part_of_a_in_HSE06_MHz": -67.3, "axial_b_MHz": {"HSE06": -30.8, "DD-PBE0": -30.7, "r²SCAN": -32.1, "PBEsol": -27.4}, "principal_values_in_HSE06_MHz": [87.1, 73.3, -12.3], "axis_of_b_in_HSE06": "0.22 0.89 0.40"}, {"nucleus": "⁴⁵Sc", "count": 1, "role": "the defect's own", "place_Å": "1.14 0.16 -0.14", "from_the_nearest_atom_with_the_most_spin_Å": 2.31, "neighbours": "6 O at 2.06 to 2.19 Å and 1 C at 2.31 Å", "spin_on_each_atom": {"HSE06": 0.099, "DD-PBE0": 0.1, "r²SCAN": 0.102, "PBEsol": 0.111}, "spin_in_its_sphere_in_HSE06": {"s": 0.002, "p": 0.013, "d": 0.079}, "isotropic_a_MHz": {"HSE06": 6.03, "DD-PBE0": 6.11, "PBEsol": 5.67}, "core's_part_of_a_in_HSE06_MHz": -6.5, "axial_b_MHz": {"HSE06": 7.43, "DD-PBE0": 7.46, "r²SCAN": 7.55, "PBEsol": 7.43}, "principal_values_in_HSE06_MHz": [20.9, -3.39, 0.59], "axis_of_b_in_HSE06": "0.67 0.74 0.07", "quadrupole_coupling_eQVzz/h_MHz": {"HSE06": 16.3, "DD-PBE0": 16.2, "r²SCAN": 16.1, "PBEsol": 15.5}, "η_in_HSE06": 0.59}, {"nucleus": "¹⁷⁷Hf", "count": 1, "place_Å": "-1.60 -0.14 -2.27", "from_the_nearest_atom_with_the_most_spin_Å": 2.46, "neighbours": "6 O at 2.04 to 2.27 Å and 1 C at 2.46 Å", "spin_on_each_atom": {"HSE06": 0.092, "DD-PBE0": 0.092, "r²SCAN": 0.091, "PBEsol": 0.098}, "spin_in_its_sphere_in_HSE06": {"s": 0.003, "p": 0.005, "d": 0.069}, "isotropic_a_MHz": {"HSE06": 49.9, "DD-PBE0": 49.9, "r²SCAN": 46.8, "PBEsol": 49.4}, "axial_b_MHz": {"HSE06": 4.76, "DD-PBE0": 4.8, "r²SCAN": 4.37, "PBEsol": 4.71}, "principal_values_in_HSE06_MHz": [59.4, 45.4, 44.8], "axis_of_b_in_HSE06": "0.30 -0.11 0.95"}, {"nucleus": "¹⁷O", "count": 1, "place_Å": "-0.74 1.01 0.59", "from_the_nearest_atom_with_the_most_spin_Å": 1.32, "neighbours": "1 C at 1.32 Å, 1 Sc at 2.19 Å and 2 Hf at 2.32 to 2.76 Å", "spin_on_each_atom": {"HSE06": 0.268, "DD-PBE0": 0.269, "r²SCAN": 0.261, "PBEsol": 0.273}, "spin_in_its_sphere_in_HSE06": {"s": 0.004, "p": 0.19}, "isotropic_a_MHz": {"HSE06": -14.1, "DD-PBE0": -13.1, "r²SCAN": -24.3, "PBEsol": -5.22}, "core's_part_of_a_in_HSE06_MHz": 17.8, "axial_b_MHz": {"HSE06": 11.3, "DD-PBE0": 11.3, "r²SCAN": 10.7, "PBEsol": 10.9}, "principal_values_in_HSE06_MHz": [-32.3, -18.5, 8.55], "axis_of_b_in_HSE06": "0.32 0.90 0.30", "quadrupole_coupling_eQVzz/h_MHz": {"HSE06": -6.2, "DD-PBE0": -6.17, "r²SCAN": -6.22, "PBEsol": -5.54}, "η_in_HSE06": 0.48}, {"nucleus": "¹⁷⁷Hf", "count": 1, "place_Å": "-2.17 2.82 0.35", "from_the_nearest_atom_with_the_most_spin_Å": 3.16, "neighbours": "7 O at 2.03 to 2.32 Å", "spin_on_each_atom": {"HSE06": 0.02, "DD-PBE0": 0.021, "r²SCAN": 0.022, "PBEsol": 0.025}, "spin_in_its_sphere_in_HSE06": {"s": 0.001, "p": 0.001, "d": 0.016}, "isotropic_a_MHz": {"HSE06": 17.0, "DD-PBE0": 17.2, "r²SCAN": 16.8, "PBEsol": 19.4}, "axial_b_MHz": {"HSE06": 1.18, "DD-PBE0": 1.2, "r²SCAN": 1.08, "PBEsol": 1.32}, "principal_values_in_HSE06_MHz": [19.3, 16.0, 15.6], "axis_of_b_in_HSE06": "-0.70 0.71 -0.05"}, {"nucleus": "¹⁷O", "count": 1, "place_Å": "-1.34 -1.78 2.33", "from_the_nearest_atom_with_the_most_spin_Å": 2.74, "neighbours": "3 Hf at 2.05 to 2.12 Å", "spin_on_each_atom": {"HSE06": 0.05, "DD-PBE0": 0.051, "r²SCAN": 0.052, "PBEsol": 0.056}, "spin_in_its_sphere_in_HSE06": {"s": 0.002, "p": 0.036}, "isotropic_a_MHz": {"HSE06": -7.82, "DD-PBE0": -7.63, "r²SCAN": -9.14, "PBEsol": -6.18}, "core's_part_of_a_in_HSE06_MHz": 3.06, "axial_b_MHz": {"HSE06": -3.88, "DD-PBE0": -3.9, "r²SCAN": -4.13, "PBEsol": -4.08}, "principal_values_in_HSE06_MHz": [-15.6, -4.01, -3.86], "axis_of_b_in_HSE06": "-0.24 -0.66 0.71", "quadrupole_coupling_eQVzz/h_MHz": {"HSE06": 0.71, "DD-PBE0": 0.67, "r²SCAN": 0.5, "PBEsol": 0.44}, "η_in_HSE06": 0.95}, {"nucleus": "¹⁷O", "count": 1, "place_Å": "-2.77 1.39 -1.08", "from_the_nearest_atom_with_the_most_spin_Å": 2.56, "neighbours": "4 Hf at 2.11 to 2.26 Å", "spin_on_each_atom": {"HSE06": 0.031, "DD-PBE0": 0.031, "r²SCAN": 0.032, "PBEsol": 0.034}, "spin_in_its_sphere_in_HSE06": {"s": 0.002, "p": 0.017}, "isotropic_a_MHz": {"HSE06": -7.61, "DD-PBE0": -7.54, "r²SCAN": -8.64, "PBEsol": -6.63}, "core's_part_of_a_in_HSE06_MHz": 1.34, "axial_b_MHz": {"HSE06": -2.18, "DD-PBE0": -2.2, "r²SCAN": -2.34, "PBEsol": -2.24}, "principal_values_in_HSE06_MHz": [-12.0, -5.47, -5.39], "axis_of_b_in_HSE06": "-0.50 0.74 -0.45", "quadrupole_coupling_eQVzz/h_MHz": {"HSE06": -1.03, "DD-PBE0": -1.03, "r²SCAN": -1.03, "PBEsol": -0.96}, "η_in_HSE06": 0.92}, {"nucleus": "¹⁷O", "count": 1, "place_Å": "-3.07 -1.35 -1.24", "from_the_nearest_atom_with_the_most_spin_Å": 2.65, "neighbours": "4 Hf at 2.16 to 2.29 Å", "spin_on_each_atom": {"HSE06": 0.028, "DD-PBE0": 0.028, "r²SCAN": 0.028, "PBEsol": 0.033}, "spin_in_its_sphere_in_HSE06": {"s": 0.001, "p": 0.018}, "isotropic_a_MHz": {"HSE06": -5.1, "DD-PBE0": -5.05, "r²SCAN": -5.49, "PBEsol": -4.67}, "core's_part_of_a_in_HSE06_MHz": 1.46, "axial_b_MHz": {"HSE06": -2.0, "DD-PBE0": -2.02, "r²SCAN": -2.11, "PBEsol": -2.17}, "principal_values_in_HSE06_MHz": [-9.1, -3.42, -2.77], "axis_of_b_in_HSE06": "0.55 0.52 0.65", "quadrupole_coupling_eQVzz/h_MHz": {"HSE06": -0.76, "DD-PBE0": -0.77, "r²SCAN": -0.85, "PBEsol": -0.79}, "η_in_HSE06": 0.17}], "zero_field_splitting": {"about": "It's for H = D(Sz² − S(S+1)/3) + E(Sx² − Sy²), and has only the electrons' magnetic dipole interaction, in one spin-polarised determinant. That leaves out spin–orbit coupling, which matters beside heavier atoms, or where two spins share one atom or a diatomic. It isn't corrected for spin contamination, which can change it by tens of per cent. A D or an E under about 150 MHz can be wholly the supercell's, and where E is near D/3, D's sign means little. Unless symmetry makes it zero, a small E beside a large D is rough, and is given only as a bound. It missed its check against 8 measured centres in diamond, SiC and h-BN: HSE06's median error in D's size was 42%, with 6 too large, and PBEsol's was 23%.", "D_MHz": {"HSE06": 16428, "DD-PBE0": 16189, "r²SCAN": 17188, "PBEsol": 13130}, "size_of_E_MHz": {"r²SCAN": "under 280"}, "axis_in_HSE06": "0.23 0.90 0.38"}, "agreement_between_methods": {"about": "Each is against HSE06. The overlap is 1 − Σ|s − s′|/Σ(|s| + |s′|) over all atoms, and is 1 where their spins are the same. The counts and the mean are over the shells above that have a principal value of 5 MHz or more in HSE06, and the mean is of the changes' sizes, in the principal value whose axis lies nearest to that of HSE06's largest. DD-PBE0 has nearly HSE06's share of exact exchange in this host, so their agreement is little test.", "DD-PBE0": {"overlap_of_the_atoms'_spins": 1.0, "shells_with_the_same_sign_of_a": "8 of 8", "same_strongest_shell": true, "mean_change_in_the_largest_principal_value_percent": 1}, "r²SCAN": {"overlap_of_the_atoms'_spins": 0.99, "shells_with_the_same_sign_of_a": "8 of 8", "same_strongest_shell": true, "mean_change_in_the_largest_principal_value_percent": 20}, "PBEsol": {"overlap_of_the_atoms'_spins": 0.95, "shells_with_the_same_sign_of_a": "8 of 8", "same_strongest_shell": true, "mean_change_in_the_largest_principal_value_percent": 9}}, "host_crystal": {"space_group": "P2_1/c", "primitive_cell_Å": ["5.1136 0.0000 -0.0068", "0.0000 5.1816 0.0000", "-0.8647 0.0000 5.2237"], "supercell_matrix": [[-1, 2, -1], [1, 2, 1], [2, -1, -1]], "nearest_image_Å": 12.4}, "run_times": ["a rough start in PBEsol or PBEsol+U, an HSE06 relaxation, and the couplings in HSE06 and then in the three other methods, in VASP (144 atoms): 11,870 s on 16 vCPUs (AMD EPYC).", "a rough start in PBEsol or PBEsol+U and an HSE06 relaxation of the other state, in VASP (144 atoms): 7,322 s on 16 vCPUs (Intel Xeon)."]}